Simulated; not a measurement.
{"formula": "CsAg7S4", "space_group": "P4/n", "property": "electric field gradients and quadrupole couplings", "method": {"name": "r²SCAN", "program": "dft", "known_error": "In our tests on 74 crystals, 83 quadrupole couplings of various elements lay typically 10% from the measured ones, and within 25% four times in five, though small ones can be far off."}, "notes": ["The gradients are for atoms at rest. Vzz is the tensor's principal value of largest size. A coupling is the size of eQVzz/h, for the isotope's tabulated quadrupole moment Q (Stone, IAEA, INDC(NDS)-0833, 2021). A site's number counts its element's sites in the structure's order.", "The remaining notes are on the crystal's structure and ground state.", "r²SCAN puts Cu's and Ag's filled d levels too high, so such a compound's gap is typically 0.6 to 1.1 eV too narrow, and can close."], "values": {"sites": {"Cs1": {"Vzz_1e21_V_per_m2": 3.05, "asymmetry": 0.0, "isotope": "133Cs", "quadrupole_coupling_size_MHz": 0.253, "highest_NQR_line_MHz": 0.054}, "Cs2": {"Vzz_1e21_V_per_m2": 3.29, "asymmetry": 0.0, "isotope": "133Cs", "quadrupole_coupling_size_MHz": 0.273, "highest_NQR_line_MHz": 0.058}, "Ag1": {"Vzz_1e21_V_per_m2": -16.6, "asymmetry": 0.15}, "Ag2": {"Vzz_1e21_V_per_m2": -10.9, "asymmetry": 0.4}, "Ag3": {"Vzz_1e21_V_per_m2": 13.6, "asymmetry": 0.43}, "Ag4": {"Vzz_1e21_V_per_m2": 11.7, "asymmetry": 0.19}, "S1": {"Vzz_1e21_V_per_m2": -3.75, "asymmetry": 0.75, "Vzz_axis": "at 79° to its shortest bond (to Ag)", "isotope": "33S", "quadrupole_coupling_size_MHz": 6.29, "highest_NQR_line_MHz": 3.43}, "S2": {"Vzz_1e21_V_per_m2": 1.96, "asymmetry": 0.37, "Vzz_axis": "at right angles to c", "isotope": "33S", "quadrupole_coupling_size_MHz": 3.3, "highest_NQR_line_MHz": 1.69}}}, "structure": {"origin_choice": 2, "cell": {"a": 11.223, "c": 8.444}, "sites": [["Cs", "2c", 0.25, 0.25, 0.1176], ["Cs", "2c", 0.25, 0.25, 0.6219], ["Ag", "4d", 0, 0, 0], ["Ag", "8g", 0.0198, 0.5395, 0.6614], ["Ag", "8g", 0.109, 0.7101, 0.387], ["Ag", "8g", 0.1148, 0.7315, 0.8796], ["S", "8g", 0.0048, 0.8048, 0.6274], ["S", "8g", 0.011, 0.8103, 0.1355]], "relaxed_in": "r²SCAN", "starting_structure": "a measured one from the Crystallography Open Database"}, "ground_state": {"method": "r²SCAN", "program": "dft", "energy_above_hull_meV_per_atom": 6, "magnetic_order": "none"}, "notes_on_the_results": {"notes": ["By Löwdin's projections, S1's p orbital along the axis of Vzz holds 1.69 electrons, and the two across it 1.61 each on average; S2's p orbital along the axis of Vzz holds 1.60 electrons, and the two across it 1.65 each on average. These counts move charge from anions to cations, so they compare only between sites with like neighbours, and to about 0.03 electron. In our tests an imbalance of under 0.2 electron followed the gradient poorly."]}, "run_times": {"this_property": ["r²SCAN single point with electric field gradients (48 atoms, 54 k-points): 83 s on 16 vCPUs (Intel Xeon).", "r²SCAN single point (48 atoms, 54 k-points): 72 s on 16 vCPUs (Intel Xeon).", "Together these used 41 vCPU-minutes."]}}